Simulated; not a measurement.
{"formula": "RhPt9Sn2", "space_group": "P4/mmm", "property": "magnetic ground state among collinear orders", "method": {"name": "r²SCAN", "program": "dft", "known_error": "On metals with no moment on V to Ni or in an f shell in our tests, it told rightly whether a magnet has a net moment or is an antiferromagnet in 4 of 7, gave moments to 7 of 18 that have no magnetic order, and made weak magnets' moments several times too large. Its competing phases and elements may have used any of our builds. Put on one zero, their energies agreed within 0.13 meV per atom in nine of ten, but about one magnetic run in fifty ended in another state."}, "notes": ["The moments are spins alone, and a site's is that within a sphere whose radius is about 0.4 of its atom's shortest bond.", "A label such as Pt1 counts that element's sites, in the structure's order.", "The values with spin–orbit coupling rest on a further run, with no atom moved and the spins started along c. All the others leave it out.", "The magnetic orders were compared without spin–orbit coupling, which is strong on Rh, and can change which is lowest.", "r²SCAN can give a metal moments that are too large, or that the real one lacks, and can choose the wrong order."], "caution": "Some of these results are doubtful; see the notes after them.", "structure": {"cell": {"a": 3.985, "c": 12.022}, "sites": [["Rh", "1a", 0, 0, 0], ["Pt", "1c", 0.5, 0.5, 0], ["Pt", "2e", 0, 0.5, 0.5], ["Pt", "2h", 0.5, 0.5, 0.3314], ["Pt", "4i", 0, 0.5, 0.161], ["Sn", "2g", 0, 0, 0.3284]], "relaxed_in": "r²SCAN", "starting_structure": "a calculated one from the Alexandria database"}, "values": {"magnetic_order": "ferromagnetic", "kind_of_order_is_decided_in_this_method": false, "net_moment_μB_per_formula_unit": 3.16, "magnetisation_T": 0.19, "site_moments_μB": {"Rh": 1.3, "Pt1": 0.32, "Pt2": 0.07, "Pt3": 0.12, "Pt4": 0.3}, "spin_polarisation_at_fermi_level_percent": -19, "with_spin_orbit": {"sizes_of_spin_moments_μB": {"Rh": 1.3, "Pt": {"from": 0.06, "to": 0.35}}, "net_spin_moment_μB_per_formula_unit": 3.14}, "without_it_on_the_same_k_points": {"sizes_of_spin_moments_μB": {"Rh": 1.45, "Pt": {"from": 0.09, "to": 0.44}}, "net_spin_moment_μB_per_formula_unit": 3.71}, "list_of_orders": [{"order": "parallel spins", "energy_meV_per_magnetic_atom": 0}, {"order": "spins opposed in none of the Rh–Rh pairs at 3.98 Å, none at 5.63 Å and all at 12.02 Å", "energy_meV_per_magnetic_atom": 0.0}, {"order": "spins opposed in half of the Rh–Rh pairs at 3.98 Å, half at 5.63 Å and none at 12.02 Å", "energy_meV_per_magnetic_atom": 3.0}, {"order": "spins opposed in half of the Rh–Rh pairs at 3.98 Å, all at 5.63 Å and none at 12.02 Å", "energy_meV_per_magnetic_atom": 4.5}, {"order": "spins opposed in all of the Rh–Rh pairs at 3.98 Å, none at 5.63 Å and none at 12.02 Å", "energy_meV_per_magnetic_atom": 22}]}, "ground_state": {"method": "r²SCAN", "program": "dft", "energy_above_hull_meV_per_atom": 46}, "notes_on_the_results": {"notes": ["By their coarse meshes of k-points, the list's energies can be several meV off.", "The polarisation is averaged over about 0.1 eV, and is negative since it favours the minority spin.", "The magnetic order is undecided, since the lowest states are too close to rank with confidence. One of them has opposed spins and no net moment, and the values are for another.", "This is the lowest state found from eight collinear starts. The list's distances and energies, per Rh, are from rougher runs with fewer k-points, on the structure relaxed from parallel spins. The list leaves out further states, from +6.2 up."]}}